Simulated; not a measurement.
{"formula": "Na2HfCl6", "space_group": "R-3", "property": "spin–orbit splittings at the band edges", "method": {"name": "r²SCAN with spin–orbit coupling", "program": "dft", "known_error": "In our tests on 11 semiconductors with no atom heavier than tellurium, r²SCAN's split-off energies were typically 5% under the measured ones (in Carrier and Wei, arXiv:cond-mat/0403409), while its gaps are usually too narrow, and its spin splittings have had only one test against measurement (Sakano et al., arXiv:1205.3005)."}, "notes": ["The bands, and so the gap, were made self-consistent with spin–orbit coupling, with no atom moved.", "The crystal has an inversion, which with time reversal keeps every level twofold, so no band's spins are split.", "Coordinates of k are in the reciprocal axes of the conventional cell.", "The remaining notes are on the crystal's structure and ground state.", "The gap of a halide in r²SCAN+rVV10 is typically 25 to 35% too narrow, by our tests."], "values": {"r²SCAN_gap_without_the_coupling_eV": 4.6, "r²SCAN_gap_with_the_coupling_eV": 4.53, "valence_top_at": "Γ", "conduction_bottom_at": "zone-boundary point k = (0.5, 0, 0.5)", "valence_spin_splitting_meV": 0, "valence_spin_splitting_coefficient_α_eV_Å": 0, "conduction_split_off_energy_eV": 0.31, "conduction_spin_splitting_meV": 0, "conduction_spin_splitting_coefficient_α_eV_Å": 0}, "structure": {"cell": {"a": 6.774, "c": 17.203}, "sites": [["Na", "6c", 0, 0, 0.3241], ["Hf", "3a", 0, 0, 0], ["Cl", "18f", -0.0168, 0.2889, 0.9182]], "relaxed_in": "r²SCAN+rVV10", "starting_structure": "a calculated one, made by putting other elements into a structure from the Materials Project or the Crystallography Open Database and relaxing it with the learned potential PET-OMat"}, "ground_state": {"method": "r²SCAN+rVV10", "program": "dft", "energy_above_hull_meV_per_atom": 8, "magnetic_order": "none"}, "notes_on_the_results": {"notes": ["Without the coupling, the conduction edge at the zone-boundary point k = (0.5, 0, 0.5) has three levels within 277 meV. With it, the second pair of levels there lies 164 meV higher than the first, and the third 450 meV higher. That fits one threefold level which the crystal field has split, with a split-off energy of 310 meV, though the levels' orbitals weren't examined.", "Without the coupling, the valence edge isn't a threefold level that lies clear of the other bands, so it gets no split-off energy.", "The remaining notes are on the crystal's structure and ground state.", "The crystal lies 8 meV per atom above another structure of this formula, one from OQMD in space group P2_1/c."]}, "run_times": {"this_property": ["r²SCAN single point, 2 runs (9 atoms): 5 s (50 k-points) and 12 s (6×6×6 k-mesh) on 4 vCPUs (AMD EPYC).", "r²SCAN single point with band energies, 2 runs (9 atoms, 50 k-points): 7 s (bands at 10 k-points) and 11 s (bands at 40 k-points) on 4 vCPUs (AMD EPYC).", "r²SCAN+SOC single point with band energies (9 atoms, 50 k-points, with a search for the band edges over many further k-points): 8 s on 16 vCPUs (AMD EPYC).", "Together these used 4.5 vCPU-minutes."]}}